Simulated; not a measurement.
{"formula": "TlFe(PO4)2", "space_group": "C2/m", "property": "effective masses", "method": {"name": "r²SCAN+U without spin–orbit coupling or phonons, as the bare bands' conductivity masses, averaged over each edge's carriers at 300 K", "program": "The DFT code and BoltzTraP2 26.3.1", "known_error": "We have no test on magnets, whose masses depend strongly on the functional and the U."}, "notes": ["A carrier's mass is the harmonic mean over directions.", "The distance to the next band is the least at one k-point, among the states within 0.1 eV of the edge.", "The masses are averaged over magnetic domains.", "The moments are held in their order, which a real crystal may have lost at 300 K. Another order, even of nearly the same energy, can halve or double a heavy mass.", "These masses can depend strongly on the U, and with the same U two codes differed by a quarter in one of our tests. Real carriers in such a crystal may hop as small polarons, which are left out.", "The remaining notes are on the crystal's structure and ground state.", "In our tests on oxides, the gap in r²SCAN with a U missed measured ones by 0.5 eV on average, and was about as often too wide as too narrow.", "r²SCAN+U can choose the wrong magnetic order, or give one to a crystal that really has none."], "values": {"electron_mass_mₑ": 1.8, "electron_masses_by_direction_mₑ": {"at 11° from the normal to the ab plane": 0.95, "at 11° from a": 2.8, "along b": 4.3}, "electron_density_of_states_mass_mₑ": 1.6, "effective_density_of_conduction_states_at_300_K_per_cm3": 5.3e+19, "distance_to_the_next_conduction_band_of_its_spin_eV": 0.26, "hole_mass_mₑ": 1.9, "hole_masses_by_direction_mₑ": {"at 18° from the normal to the bc plane": 1.4, "at 18° from c": 1.9, "along b": 2.9}, "hole_density_of_states_mass_mₑ": 2.8, "effective_density_of_valence_states_at_300_K_per_cm3": 1.2e+20, "distance_to_the_next_valence_band_of_its_spin_eV": 0.04}, "structure": {"cell": {"a": 7.991, "b": 5.318, "c": 6.783, "beta": 91.23}, "sites": [["Tl", "2a", 0, 0, 0], ["Fe", "2c", 0, 0, 0.5], ["P", "4i", 0.3496, 0, 0.2661], ["O", "4i", 0.2333, 0, 0.4384], ["O", "4i", 0.263, 0, 0.0617], ["O", "8j", 0.0373, 0.2612, 0.7234]], "relaxed_in": "r²SCAN+U (U = 2.5 eV on Fe)", "starting_structure": "a calculated one, made by putting other elements into a structure from the Materials Project or the Crystallography Open Database and relaxing it with the learned potential PET-OMat"}, "ground_state": {"method": "r²SCAN+U", "program": "dft", "energy_above_hull_meV_per_atom": 0, "magnetic_order": "antiferromagnetic"}, "notes_on_the_results": {"notes": ["The magnetic cell is twice as large as the crystal's primitive cell. That folds the bands, so the next band can be the same one, brought from another wavevector."]}, "run_times": {"this_property": ["r²SCAN+U single point with band energies, 5 runs (24 atoms, 144 k-points, spin-polarised): from 43 s (bands at 91 k-points) to 2.1 min (bands at 320 k-points) on 16 vCPUs (Intel Xeon), summing to 6.7 min.", "BoltzTraP2, band interpolation and Boltzmann transport (24 atoms, 12 bands, 608 irreducible k-points): 10 s on 4 vCPUs (AMD EPYC).", "Together these used 1.8 vCPU-hours."]}}